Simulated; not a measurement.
{"formula": "IrF3", "space_group": "R-3c", "property": "quasiparticle band gap", "method": {"name": "G₀W₀ from r²SCAN, without phonons or spin–orbit coupling, but for the values that name the coupling", "program": "dft", "known_error": "In our tests on nine compounds of Fe, Co, Ni, Ru or Pt without moments, whose gaps are under 3 eV, G₀W₀ from r²SCAN missed the measured gap by 0.25 eV on average, and was usually too wide."}, "notes": ["For the gap with spin–orbit coupling, each band edge is moved as the coupling moves it in r²SCAN.", "Excitons absorb light below this gap: in our calculations on halides by 0.1 eV in a network with a narrow gap, as in PbI₂, and by 0.5 to 2.3 eV where the gap is wide or the complexes are separate, as in NaCl, LiF and Cs₂TiBr₆.", "The DFT code gives the quasiparticle levels, and our own scripts extrapolate them in plane waves and k-points and interpolate them onto a denser mesh of k-points.", "Coordinates of k are in the reciprocal axes of the conventional cell."], "caution": "Some of these results are doubtful; see the notes after them.", "values": {"band_gap_eV": 3.41, "gap_type": "indirect", "valence_top_at": "Γ", "conduction_bottom_at": "zone-boundary point k = (0, 0.5, 1)", "least_direct_gap_eV": 3.52, "least_direct_gap_at": "Γ", "numerical_error_eV": 0.08, "quasiparticle_weight_at_valence_top": 0.71, "quasiparticle_weight_at_conduction_bottom": 0.73, "gap_between_the_same_states_in_r²SCAN_eV": 1.66, "gap_between_the_same_states_with_bare_exchange_eV": 12.5, "band_gap_with_spin_orbit_eV": 3.32, "gap_type_with_spin_orbit": "indirect, but nearly direct", "least_direct_gap_with_spin_orbit_eV": 3.38}, "structure": {"cell": {"a": 4.94, "c": 13.723}, "sites": [["Ir", "6b", 0, 0, 0], ["F", "18e", 0.3301, 0, 0.25]], "relaxed_in": "r²SCAN", "starting_structure": "a measured one from the Crystallography Open Database"}, "ground_state": {"method": "r²SCAN", "program": "dft", "energy_above_hull_meV_per_atom": 0, "band_gap_eV": 1.66, "band_gap_with_spin_orbit_eV": 1.58, "magnetic_order": "none"}, "notes_on_the_results": {"notes": ["On 64 k-points, with the screening and the empty bands cut off at 100 eV, G₀W₀'s gap is an unconverged 3.28 eV. Extrapolating the mesh, from 32 and 64 points, changes that by −0.06 eV. Extrapolating the basis, by runs with harder PAW files and cutoffs of up to 400 eV on a coarser mesh, and by a remainder that is fitted to higher cutoffs in small cells, changes it by +0.19 eV. The numerical error is about ±0.08 eV, mostly from the basis.", "G₀W₀ more than doubles r²SCAN's gap, so it depends more than usual on that start. In our tests on 14 such crystals, a start from HSE06 gave 0.1 to 1.3 eV more, with a median of 0.45."]}, "run_times": {"this_property": ["G₀W₀@r²SCAN quasiparticle energies with their ground state, 5 runs (8 atoms): from 6 s (2×2×2 k-mesh, 258 bands, 100 eV screening cutoff) to 44 s (2×2×2 k-mesh, 972 bands, 260 eV screening cutoff) on 4 vCPUs (Intel Xeon), summing to 1.7 min.", "G₀W₀@r²SCAN quasiparticle energies with their ground state (8 atoms, 2×2×2 k-mesh, 1,808 bands, 400 eV screening cutoff): 28 s on 16 vCPUs (Intel Xeon).", "r²SCAN single point with band energies (8 atoms, 100 k-points, bands at 9 k-points): 6 s on 4 vCPUs (Intel Xeon).", "r²SCAN+SOC single point with band energies (8 atoms, 100 k-points, with a search for the band edges over many further k-points): 8 s on 16 vCPUs (Intel Xeon).", "Together these used 17 vCPU-minutes."]}}